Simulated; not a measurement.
{"formula": "LiMgGa2Br5", "space_group": "Cmc2_1", "property": "refractive index and optical absorption", "method": {"name": "r²SCAN+rVV10 by independent particles, moved to HSE06's gap, without excitons, local fields, phonons or spin–orbit coupling", "program": "dft", "known_error": "In our tests on 54 crystals with direct gaps over 1.2 eV, it missed the refractive index measured below the gap by 3% on average, while Abbe numbers were about a quarter too high, and absorption near the edge was often only half the measured."}, "notes": ["Local fields would lower the index and the absorption most for light polarised perpendicular to its layers. In our tests on four layered semiconductors, that index less the one within the layers was 0.2 to 0.6 too high, so a large birefringence may be half the real one, and a small one many times too small or of the wrong sign.", "The onsets share the error of HSE06's gap. In our tests on 31 oxides and halides of Zn, Cd, Ga, In, Ge, Sn or Sb, HSE06's gap was nearly always narrower than the measured one, by 0.55 eV on average.", "The remaining notes are on the crystal's structure and ground state.", "The gap of a halide in r²SCAN+rVV10 is typically 25 to 35% too narrow, by our tests."], "structure": {"cell": {"a": 3.976, "b": 18.025, "c": 13.405}, "sites": [["Li", "4a", 0, 0.0601, 0], ["Mg", "4a", 0, 0.2888, 0.4188], ["Ga", "4a", 0, 0.382, 0.1378], ["Ga", "4a", 0, 0.39, 0.7786], ["Br", "4a", 0, 0.0044, 0.6605], ["Br", "4a", 0, 0.1404, 0.4364], ["Br", "4a", 0, 0.1969, 0.0532], ["Br", "4a", 0, 0.2222, 0.7827], ["Br", "4a", 0, 0.4375, 0.3912]], "relaxed_in": "r²SCAN+rVV10", "starting_structure": "a calculated one from the Alexandria database"}, "values": {"refractive_index_at_long_wavelengths": 2.11, "electronic_permittivity": 4.44, "refractive_index_at_589_nm": 2.21, "refractive_index_at_589_nm_by_polarisation": {"along a": 2.23, "along b": 2.22, "along c": 2.17}, "birefringence_at_long_wavelengths": 0.048, "birefringence_at_589_nm": 0.061, "abbe_number": 14, "onset_of_direct_absorption_at_1_per_μm_eV": 3.39, "onset_above_band_gap_eV": 0.5, "onset_of_direct_absorption_at_10_per_μm_eV": 3.86, "direct_absorption_at_589_nm_per_μm": 0, "efficiency_of_an_ideal_solar_cell_0.5_μm_thick_by_direct_absorption_percent": 1.5}, "ground_state": {"method": "r²SCAN+rVV10", "program": "dft", "energy_above_hull_meV_per_atom": 101, "magnetic_order": "none"}, "notes_on_the_results": {"notes": ["Every transition is moved up by 0.42 eV, which makes the least direct gap 3.32 eV, as in HSE06. The band gap in HSE06 is 2.89 eV, and without phonons nothing is absorbed between the two.", "The transition across r²SCAN+rVV10's least direct gap, at Γ, is allowed: its Kane energy 2|p|²/m is 1.23 eV, as a mean over polarisations (0.00 along a, 3.7 along b and 0.00 along c).", "Some polarisation reaches 1 per μm at 3.35 eV, and at 3.51 eV all of them do, a spread of 0.16 eV. By axis, it is first reached at 3.39 eV along a, 3.35 eV along b and 3.51 eV along c.", "Up to 10 eV, the mean ε₂, smoothed by 0.1 eV, has peaks of 5.2 at 4.6 eV and 6.5 at 6.0 eV.", "Sunlight (AM1.5G) offers 2.5 mA/cm² above the band gap of 2.89 eV, of which a film 500 nm thick on a mirror, with no reflection at its front, absorbs 0.7 by direct transitions. With only the radiative loss of a perfect absorber with that gap, a film's efficiency would be 1.5%. With so indirect a gap a real film also absorbs with a phonon's help, as silicon does, and could be far more efficient."]}, "run_times": {"this_property": ["HSE06 single point with band energies (18 atoms, 20 k-points, bands at 6 k-points): 37 s on 16 vCPUs (Intel Xeon).", "r²SCAN+rVV10 single point with independent-particle optics (18 atoms, 81 k-points, 161 bands, k·p interpolation between the k-points): 54 s on 16 vCPUs (Intel Xeon).", "r²SCAN+rVV10 single point with independent-particle optics (18 atoms, 81 k-points, 1 k-point for the optics, 38 empty bands): 34 s on 16 vCPUs (Intel Xeon).", "Together these used 33 vCPU-minutes."]}}